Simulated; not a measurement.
{"formula": "PbSnF6", "space_group": "R-3", "property": "Bader charges", "method": {"name": "r²SCAN, with Bader's analysis of the density", "program": "our DFT code", "known_error": "In our tests on over 100 crystals, our DFT code's and VASP's mean charges of an element differed by 0.01 e in the median, and by about 0.3 e at most, in perchlorates, where our DFT code's match a calculation with all the electrons."}, "notes": ["A Bader charge is not an oxidation state: in a salt it's usually smaller, and in an alloy it also counts how the atoms share the space.", "Our own script averages the atoms' charges, and gives any maximum of the density on a bond between two like atoms of a non-metal or metalloid to those atoms.", "The values leave out spin–orbit coupling.", "The remaining notes are on the crystal's structure and ground state.", "Without spin–orbit coupling, the gap in r²SCAN of a halide of Tl or Pb is typically about 10% too narrow.", "With spin–orbit coupling a gap in r²SCAN is usually too narrow, so it needn't be nearer the real one than the gap without."], "caution": "The crystal's structure or ground state is in some doubt; see the notes after the results.", "values": {"mean_charges_e": {"Pb": 1.7, "Sn": 2.84, "F": -0.76}, "mean_basin_volumes_Å3": {"Pb": 22.6, "Sn": 9.3, "F": 17.3}}, "structure": {"cell": {"a": 5.508, "c": 15.808}, "sites": [["Pb", "3a", 0, 0, 0], ["Sn", "3b", 0, 0, 0.5], ["F", "18f", 0.0435, 0.3753, 0.2399]], "relaxed_in": "r²SCAN", "starting_structure": "a calculated one, made by putting other elements into a structure from the Materials Project or the Crystallography Open Database and relaxing it with the learned potential PET-OMat"}, "ground_state": {"method": "r²SCAN", "program": "our DFT code", "energy_above_hull_meV_per_atom": 16, "magnetic_order": "none"}, "notes_on_the_results": {"notes": ["The basins leave out 2% of the cell, where the density is under 0.001 electrons per bohr³.", "The remaining notes are on the crystal's structure and ground state.", "The crystal lies 16 meV per atom above another structure of this formula, one from our own calculations in space group P-1."]}, "run_times": {"this_property": ["Our DFT code, r²SCAN single point with Bader charges (8 atoms, 320 k-points): 8 s on 4 vCPUs (Intel Xeon)."]}}